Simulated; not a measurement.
{"film": "amorphous Ga–Zn oxide (Ga:Zn = 1:1)", "defect": "one H in an oxygen vacancy", "method": "Plane-wave PAW DFT in VASP 6.6.1, with the potentials In_d, Ga_d_GW, Zn, O and H, at 450 eV, in a periodic amorphous cell of about 72 metal atoms, made self-consistent at the one k-point (¼, ¼, ¼). Each run begins with a rough one in PBEsol, which in a charged cell gives a BRMIX warning, as it starts from neutral atoms. Every run is a single point at a structure that r²SCAN relaxed in our DFT code, in a cell that a learned potential had quenched. A defect's structure is a minimum from a search about one site. It needn't be the lowest there, nor its charge the stable one. The cell has one defect for about 100 O, and a uniform background cancels any charge. Its O are matched to the perfect film's by the least movement, which also names any vacant site, and a distance from the defect is from the nearest of that site and its H. r²SCAN and LAK are meta-GGAs, and HSE06 is a screened hybrid. A shift is a core electron's binding energy, as XPS sees it, less its element's mean in the perfect cell. An initial-state shift has no hole, and is that of the depth of r²SCAN's 1s level, for the metals too. A shift with the hole comes from the cost in total energy of taking an electron from one atom's O 1s, In 3d, Ga 2p or Zn 2p shell and out of the cell, while the valence electrons relax, without spin, and the atoms and the other core electrons are held. That cost less the 1s level's depth is set against its mean over eight O, or two atoms of that metal, drawn at random from the perfect cell, and the difference is added to the initial-state shift. A defect's cell is aligned with the perfect one on the levels of the half of the atoms that lie furthest from the defect. The atoms described are any hydroxyl's O, the nearest metal to any H on metal and, where electrons are trapped, the nearby metal or pair of metals whose spheres gain most s electrons in r²SCAN. Beside an H, those must also match the metals that hold the electrons in our DFT code. If that leaves no O or no metal, the most changed one is added, which is that within 4 Å whose 1s level the defect moves most, up or down. In, Ga and Zn count as bonded to O within 2.65, 2.35 and 2.5 Å, and to H within 2.45, 2.2 and 2.25, and H to O within 1.3.", "film's_making": "The film is modelled by 8 cubic, periodic and stoichiometric cells of 162 atoms, with no surface and no hydrogen of their own. A learned potential cooled each from a melt, at 10 K/ps from 1,900 to 700 K, at no pressure. r²SCAN relaxed the cells to zero pressure, though a cube keeps a shear stress of about 1 GPa, and aged them: it put a vacancy (neutral, and +2) or a proton at each O, or a hydride beside each metal atom, relaxed, undid that and relaxed again, and kept any form that was over 0.04 eV lower with no O–O or metal–metal bond. A wider search can still find lower ones. A sputtered or ALD film isn't made so, and its structure may differ.", "known_errors": "An initial-state shift can have the wrong sign beside a defect: in our first 450 or so defects, r²SCAN's hole added 0.4 to 1.0 eV at a hydroxyl, and took 0.3 to 1.0 eV from a metal with trapped electrons, 0.2 ± 0.1 from a hydride's metal and 0.1 ± 0.2 from an O beside a vacancy. Beside a charged defect that was alone, with no free carriers, the shifts would be roughly 0.2 eV higher for each positive charge and lower for each negative one, which can be 100% of them, and that isn't added. The few drawn atoms leave the zero of the shifts with a hole unsure by about 0.04 eV, or 8% of a shift of 0.5 eV. In five defects' cells, a cutoff of 600 eV or four k-points moved r²SCAN's shifts by at most 0.01 eV, or 2% of their mean size. Between gases, such shifts were within about 5% of those of PySCF with all electrons, though each metal had only two or three gases. No larger cell was tried, and no second code has repeated a film.", "lab_check": "Against hydroxyls' measured O 1s shifts in eight crystalline hydroxides and oxyhydroxides, r²SCAN's were 14% (0.16 eV) off on average, mostly too small, which passes our bar of 25%. LAK's and HSE06's were 12% off. In amorphous InGaZnO₄, ZnGa₂O₄ and ZnAl₂O₄, seven separations of O 1s from a metal's line, less the same in that metal's own oxide, were 92% (0.23 eV) off in r²SCAN, which misses that bar, though the sources themselves scatter by 0.1 to 0.3 eV. The shifts of metal–metal bonds in GaSe and InSe had the right sign and were 33% too small, but are too few for a test. No shift at a vacancy or a hydride was checked.", "series": "XPS shifts: single H atoms in oxygen vacancies in amorphous Ga–Zn oxide (Ga:Zn = 1:1)", "cell": {"name": "cell 1, site 138", "atoms_with_no_defect": "Ga36 Zn36 O90", "side_Å": 12.61, "film's_density_g/cm³": 5.17}, "charge": "+1", "hydrogen_is": "H on metal", "metals_about_the_vacant_site_in_the_perfect_film": "Ga2Zn2", "atoms_within_4_Å_of_the_defect_or_described_below,_by_their_numbers_in_this_cell,_xyz_in_Å": "the vacant site: -0.22 0.32 -0.04; H 161: 0.00 0.00 0.00; Zn 63: -1.28 -0.38 -1.02; Zn 65: 0.07 -0.64 1.62; O 117: -2.91 0.59 -0.27; O 74: -1.55 -2.27 -0.49; O 123: 1.77 2.29 0.00; Zn 39: 2.78 0.57 0.63; O 99: 1.77 0.22 2.31; O 136: -1.80 -0.15 2.41; O 135: 0.77 -2.53 1.53; Ga 23: 0.84 2.81 -1.49; O 87: -0.97 2.85 -1.66; Ga 13: -2.93 1.01 1.51; O 114: -1.36 -0.11 -3.09; O 100: -2.05 2.60 1.71; O 98: 3.20 -0.12 -1.32; Zn 70: -1.88 3.48 -0.07; Zn 43: -0.46 -3.65 0.34; O 126: 1.01 1.85 -3.17; Zn 37: 2.59 -2.67 0.69", "about_this_form": ["The film doesn't go back once this defect is undone, so its changes include a lasting rearrangement."], "atoms": [{"line": "O 1s of atom 126", "is": "the most changed O within 4 Å", "neighbours_(and_how_many_O_each_metal_has)": "Ga at 1.89 Å (4 O), Ga at 1.94 Å (4 O), Zn at 2.05 Å (5 O), Ga at 2.26 Å (5 O)", "from_the_defect_Å": 3.7, "in_the_perfect_film": "Ga at 1.85 Å (4 O), Ga at 1.87 Å (4 O), Zn at 1.98 Å (5 O)", "moved_from_there_Å": 0.67, "initial-state_shift_in_r²SCAN_eV": 0.47, "of_which_the_change_from_the_perfect_film_eV": 0.39, "shift_with_the_hole_eV": {"r²SCAN": 0.37, "LAK": 0.36, "HSE06": 0.39}}, {"line": "Zn 2p of atom 63", "is": "the nearest metal to an H on metal", "neighbours": "O at 1.98, 2.04 and 2.09 Å; H at 1.68 Å; nearest metal Zn at 2.98 Å", "from_the_defect_Å": 1.6, "in_the_perfect_film": "O at 1.92, 1.96, 2.00 and 2.16 Å; nearest metal Ga at 2.84 Å", "moved_from_there_Å": 0.43, "initial-state_shift_in_r²SCAN_eV": 0.48, "of_which_the_change_from_the_perfect_film_eV": 0.19, "shift_with_the_hole_eV": {"r²SCAN": 0.29, "LAK": 0.28, "HSE06": 0.29}}], "other_atoms_within_4_Å": {"columns": "the atom (and its neighbours), its distance from the defect in Å, its initial-state shift in r²SCAN, and the change in that from the perfect film, in eV", "rows": ["Zn 65 (3 O and 1 H, was 4 O) 1.75 0.64 0.26", "O 117 (Ga2Zn) 2.71 -0.03 0.19", "O 74 (GaZn2) 2.80 -0.41 -0.19", "O 123 (Ga2Zn) 2.81 0.20 0.25", "Zn 39 (5 O) 2.91 0.17 0.22", "O 99 (Zn4) 2.92 0.06 -0.05", "O 136 (Ga2Zn) 2.95 0.33 -0.05", "O 135 (GaZn3) 3.06 0.18 -0.18", "Ga 23 (4 O) 3.07 0.27 0.26", "O 87 (GaZn2) 3.10 -0.37 0.00", "Ga 13 (4 O) 3.19 0.45 0.42", "O 114 (Ga2Zn) 3.28 0.34 -0.05", "O 100 (Ga2Zn) 3.41 0.01 -0.04", "O 98 (Ga2Zn2) 3.47 0.28 0.17", "Zn 70 (4 O) 3.57 -0.74 -0.01", "Zn 43 (4 O) 3.69 -0.32 0.02", "Zn 37 (4 O) 3.78 0.03 -0.08"]}, "initial-state_shifts_in_r²SCAN_of_the_cell's_89_O": {"mean_change_from_the_perfect_film_of_the_11_within_4_Å_eV": 0.04, "greatest_eV": {"here": 1.14, "at_the_same_sites_in_the_perfect_film": 0.8}, "number_over_+0.8_eV": {"here": 1, "at_the_same_sites_in_the_perfect_film": 1}}, "rough_addition_to_the_shifts_beside_the_defect_if_it_were_alone,_with_no_background_or_free_carriers,_as_a_point_charge_in_the_film's_calculated_static_permittivity_eV": 0.24, "mean_seconds_for_one_hole_on_16_vCPUs,_with_the_last_two_starting_from_r²SCAN's_orbitals": {"the start in PBEsol": 240, "r²SCAN": 280, "LAK": 332, "HSE06": 2784}, "run_times": ["r²SCAN ground state, with core levels and field gradients, in VASP, 2 runs (162 atoms): 524 to 800 s each on 16 vCPUs (AMD EPYC).", "single points with a core hole in r²SCAN, then LAK, then HSE06, in VASP, 2 runs (162 atoms): 2,989 to 4,285 s each on 16 vCPUs (AMD EPYC, Intel Xeon).", "LAK ground state, with core levels and field gradients, in VASP (162 atoms): 502 s on 16 vCPUs (Intel Xeon).", "HSE06 ground state, with core levels and field gradients, in VASP (162 atoms): 3,770 s on 16 vCPUs (AMD EPYC)."]}